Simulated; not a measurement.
{"formula": "C22H36F8I2N2O2", "space_group": "P-1", "property": "relaxed structure and formation energy", "method": {"name": "r²SCAN+rVV10", "program": "dft", "known_error": "On molecular and organic crystals with hydrogen in our tests, none with a Hubbard U, it put 14 formation energies 0.1 eV per atom below their measured enthalpies, and made volumes 5% too small, on average. Its competing phases and elements may have used any of our builds. Put on one zero, their energies agreed within 0.13 meV per atom in nine of ten, but about one magnetic run in fifty ended in another state."}, "notes": ["The values with spin–orbit coupling rest on a further run, with no atom moved and the spins started along c. All the others leave it out.", "The hull is built from a list of measured and predicted phases of these elements, in the same method. Most of those were relaxed by a learned potential and then loosely by DFT, which in a few left the potential's cell as it was.", "The formula unit of a net moment is C₁₁H₁₈ONIF₄.", "The formation energy leaves out zero-point energy, which matters with so much hydrogen.", "The cohesive energy is relative to free atoms, and not to free molecules.", "An organic compound can lie far above the hull and still keep, since its bonds change only over high barriers.", "The groups are judged by their atoms' distances, and leave out bonds to metals.", "A label such as C1 counts that element's sites, in the structure's order.", "The formation energy is relative to graphite, H₂ molecules, O₂ molecules, N₂ molecules, solid I₂ and F₂ molecules.", "Our list of phases has no other structure of this formula, so none was compared.", "r²SCAN+rVV10 can choose the wrong magnetic order, or give one to a crystal that really has none."], "caution": "Some of these results are doubtful; see the notes after them.", "structure": {"cell": {"a": 5.594, "b": 10.91, "c": 12.157, "alpha": 67.31, "beta": 87.15, "gamma": 90.08}, "sites": [["C", "2i", 0.0608, 0.4312, 0.022], ["C", "2i", 0.1117, 0.3708, 0.1566], ["C", "2i", 0.0983, 0.3451, 0.6302], ["C", "2i", 0.2287, 0.0941, 0.8583], ["C", "2i", 0.249, 0.3411, 0.732], ["C", "2i", 0.2592, 0.093, 0.5739], ["C", "2i", 0.2612, 0.3396, 0.5286], ["C", "2i", 0.3796, 0.7633, 0.5268], ["C", "2i", 0.3913, 0.2135, 0.7832], ["C", "2i", 0.411, 0.2141, 0.5646], ["C", "2i", 0.4141, 0.7686, 0.1405], ["H", "2i", 0.0314, 0.7376, 0.3395], ["H", "2i", -0.005, 0.4361, 0.5997], ["H", "2i", 0.0716, 0.0855, 0.8119], ["H", "2i", 0.0938, 0.0832, 0.6281], ["H", "2i", 0.1375, 0.3485, 0.8054], ["H", "2i", 0.1598, 0.3432, 0.4527], ["H", "2i", 0.1675, 0.1055, 0.9406], ["H", "2i", 0.2125, 0.1036, 0.4845], ["H", "2i", 0.2646, 0.6811, 0.5293], ["H", "2i", 0.2722, 0.8517, 0.5067], ["H", "2i", 0.2894, 0.6883, 0.194], ["H", "2i", 0.3145, 0.8593, 0.1003], ["H", "2i", 0.3291, 0.0025, 0.8821], ["H", "2i", 0.3612, 0.0026, 0.6125], ["H", "2i", 0.374, 0.4267, 0.7009], ["H", "2i", 0.3824, 0.4267, 0.4958], ["H", "2i", 0.45, 0.7375, 0.6149], ["H", "2i", 0.4976, 0.7427, 0.0696], ["O", "2i", 0.3206, 0.8992, 0.2884], ["N", "2i", 0.4875, 0.8146, 0.3167], ["I", "2i", 0.244, 0.17, 0.2061], ["F", "2i", 0.0832, 0.654, 0.0015], ["F", "2i", 0.0902, 0.6326, 0.7772], ["F", "2i", 0.2729, 0.4487, 0.1792], ["F", "2i", 0.2725, 0.4442, 0.9601]], "relaxed_in": "r²SCAN+rVV10", "before_relaxation": {"source": "a measured one from the Crystallography Open Database", "space_group": "P-1", "cell": {"a": 5.724, "b": 11.134, "c": 12.382, "alpha": 66.47, "beta": 87.52, "gamma": 89.66}, "sites": [["C", "2i", 0.0532, 0.4305, 0.0224], ["C", "2i", 0.1002, 0.3661, 0.1546], ["C", "2i", 0.1046, 0.3415, 0.6293], ["C", "2i", 0.2416, 0.0935, 0.8568], ["C", "2i", 0.253, 0.337, 0.7297], ["C", "2i", 0.2642, 0.0949, 0.5756], ["C", "2i", 0.2645, 0.3375, 0.5295], ["C", "2i", 0.3844, 0.765, 0.5243], ["C", "2i", 0.3951, 0.2115, 0.7813], ["C", "2i", 0.4115, 0.2137, 0.5658], ["C", "2i", 0.4128, 0.7694, 0.1447], ["H", "2i", 0.0051, 0.7343, 0.3428], ["H", "2i", 0.012, 0.4228, 0.6009], ["H", "2i", 0.1097, 0.087, 0.8114], ["H", "2i", 0.125, 0.0873, 0.6269], ["H", "2i", 0.1496, 0.3442, 0.793], ["H", "2i", 0.1682, 0.3431, 0.4632], ["H", "2i", 0.1826, 0.1043, 0.9278], ["H", "2i", 0.2165, 0.1061, 0.4971], ["H", "2i", 0.2809, 0.6956, 0.5235], ["H", "2i", 0.2966, 0.8464, 0.5038], ["H", "2i", 0.3083, 0.6975, 0.1948], ["H", "2i", 0.3231, 0.8501, 0.1108], ["H", "2i", 0.3341, 0.0135, 0.8795], ["H", "2i", 0.3571, 0.0152, 0.6091], ["H", "2i", 0.3613, 0.4134, 0.7006], ["H", "2i", 0.3702, 0.415, 0.5011], ["H", "2i", 0.4449, 0.7394, 0.6031], ["H", "2i", 0.4839, 0.7482, 0.0811], ["O", "2i", 0.3236, 0.9008, 0.2877], ["N", "2i", 0.4872, 0.8152, 0.317], ["I", "2i", 0.2271, 0.1701, 0.2056], ["F", "2i", 0.0901, 0.6475, 0.0035], ["F", "2i", 0.0963, 0.6361, 0.7828], ["F", "2i", 0.2569, 0.4395, 0.1797], ["F", "2i", 0.2594, 0.4379, 0.9637]]}}, "values": {"formation_energy_eV_per_atom": -0.368, "energy_above_hull_meV_per_atom": 262, "cohesive_energy_eV_per_atom": 4.24, "band_gap_eV": 1.8, "gap_is_direct": false, "least_direct_gap_eV": 1.84, "density_g_per_cm3": 1.86, "volume_Å3_per_atom": 9.49, "magnetic_order": "antiferromagnetic", "kind_of_order_is_decided_in_this_method": false, "net_moment_μB_per_formula_unit": 0.0, "formation_energy_with_spin_orbit_eV_per_atom": -0.368, "band_gap_with_spin_orbit_eV": 1.81, "covalent_groups_of_non_metals_per_formula_unit": {"C4F8I2": 1, "C9H18NO": 2}, "dimensions_of_bonding": 0, "is_polar": false, "nearest_neighbours_Å": {"C–H": 1.09, "O–N": 1.28, "C–F": 1.35, "C–N": 1.5, "C–I": 2.18}, "neighbours": {"C1": "2 F at 1.35 Å (109° apart) and 2 C at 1.55 and 1.56 Å", "C2": "2 F at 1.35 Å (108° apart), 1 C at 1.55 Å and 1 I at 2.18 Å", "C3, C5 and C7": "2 H at 1.09 to 1.10 Å (107° apart) and 2 C at 1.52 to 1.53 Å (C–C–C 109 to 113°)", "C4, C6, C8 and C11": "3 H at 1.09 Å and 1 C at 1.52 to 1.53 Å", "C9 and C10": "1 N at 1.50 Å and 3 C at 1.52 to 1.53 Å", "H1, H2, H3, H4, H5, H6, H7, H8, H9, H10, H11, H12, H13, H14, H15, H16, H17 and H18": "1 C at 1.09 to 1.10 Å", "O": "1 N at 1.28 Å", "N": "1 O at 1.28 Å and 2 C at 1.50 Å", "I": "1 C at 2.18 Å", "F1, F2, F3 and F4": "1 C at 1.35 Å"}, "lowest_mixture_of_other_formulas": [{"formula": "CH4", "space_group": "I-43m", "share_of_atoms": 0.301, "formation_energy_eV_per_atom": -0.258, "structure_is_from": "the Materials Project"}, {"formula": "C", "share_of_atoms": 0.245}, {"formula": "NH4(HF)3F", "space_group": "R3c", "share_of_atoms": 0.222, "formation_energy_eV_per_atom": -1.365, "structure_is_from": "the Materials Project"}, {"formula": "(H3O)F", "space_group": "Pnma", "share_of_atoms": 0.093, "formation_energy_eV_per_atom": -1.363, "structure_is_from": "the Materials Project"}, {"formula": "NH4I3", "space_group": "Pnma", "share_of_atoms": 0.074, "formation_energy_eV_per_atom": -0.387, "structure_is_from": "the Materials Project"}, {"formula": "(H3O)(HF)F", "space_group": "P2_1/c", "share_of_atoms": 0.065, "formation_energy_eV_per_atom": -1.46, "structure_is_from": "the Materials Project"}], "energy_above_that_mixture_meV_per_atom": 262}, "measured": ["Measured at 110 K: a = 5.724 Å, b = 11.134 Å, c = 12.382 Å, α = 66.47°, β = 87.52° and γ = 89.66° (Pang and Jin, New J. Chem., 2015; COD 7054815). The relaxed volume is 5.4% smaller. In the measured cell, the relaxed fractional coordinates put every atom but H within 0.14 Å of its measured place, and every H within 0.22 Å. A measured place of H is often rough, above all where it was found with X-rays, which hardly see H and put it too near the atom that it is bonded to."], "notes_on_the_results": {"notes": ["DFT reaches this structure both by itself and after a learned potential has taken the relaxation's first steps. No distortion of lower symmetry was looked for, except any that an order of spins or orbitals brings, so the crystal may be unstable against one.", "Its volume ends 5% smaller than in the measured structure from which it began. The calculation leaves out thermal and zero-point expansion.", "The strongest bonds, judged by their lengths, form separate C₉H₁₈ON and C₄I₂F₈ groups, and the shortest contact between those is H–H at 2.10 Å. That joins two of one kind of part, and not parts of different kinds. Between atoms other than H it is O–I at 2.77 Å.", "The magnetic order is undecided, since the lowest states are too close to rank with confidence.", "The gap depends on the order: in r²SCAN+rVV10 and on the same k-points, another state, with a net moment of 1.0 μB per formula unit, has a gap that is 0.12 eV narrower.", "The band gap is indirect, from the zone-boundary point k = (0, 0.5, 0) to the zone-boundary point k = (0.5, 0, 0.5). The least direct gap lies at the zone-boundary point k = (0.5, 0, 0.5). Here k is in the reciprocal axes of the conventional cell.", "Where a spin is spread over several atoms, as here, the gap in r²SCAN+rVV10 was typically about half of HSE06's in our tests."]}, "run_times": {"relaxation_and_ground_state": ["The learned potential PET-MAD, first guess at the structure, which DFT may not use (72 atoms): 85 s on 4 vCPUs (AMD EPYC).", "r²SCAN+rVV10 single point, 25 runs: from 7 s (72 atoms, 12 k-points, spin-polarised, light settings) to 59 s (144 atoms, 6 k-points, spin-polarised, light settings) on 16 vCPUs, summing to 9.8 min.", "r²SCAN+rVV10 relaxation, 5 runs (72 atoms, spin-polarised): from 20 s (12 k-points, 8 steps) to 2.6 min (63 k-points, 2 steps) on 16 vCPUs, summing to 5.2 min.", "r²SCAN+rVV10 single point with band energies, 3 runs (72 atoms, spin-polarised): from 38 s (12 k-points, bands at 8 k-points) to 8.1 min (63 k-points, bands at 87 k-points) on 16 vCPUs (Intel Xeon), summing to 11 min.", "r²SCAN+rVV10+SOC single point with band energies (72 atoms, 12 k-points, bands at 8 k-points): 67 s on 16 vCPUs (Intel Xeon).", "Together these used 7.4 vCPU-hours."]}}